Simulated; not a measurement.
{"material": "amorphous Hf₅₄Si₂₄Al₁₁Mg₁₁ oxide", "nominal_atomic_percent": {"Al": 3.88, "Hf": 19.05, "Mg": 3.88, "O": 64.73, "Si": 8.47}, "how_its_cells_were_made": "The learned potential PET-MAD-S 1.6 cooled 6 melts of about 100 atoms (starting temperature 3900 to 4500 K) at 86 to 99 K/ps, with its pressure corrected to DFT's, to 45% of their starting temperature, and then to 300 K in a few ps. VASP, in r²SCAN+rVV10 without spin, then relaxed each glass's atoms and volume at 0 K. Springs kept the hot anions from pairing. So fast a quench leaves more disorder than a real glass has, and the composition may really crystallise or unmix.", "cell": "Number 1 of 6. One cell's values scatter about the glass's.", "atoms_in_the_cell": {"Al": 4, "Hf": 19, "Mg": 4, "O": 64, "Si": 8}, "structure": {"method": "A learned potential's quench, last relaxed in r²SCAN+rVV10 by our DFT code.", "cubic_cell_side_angstrom": 10.779, "positions_angstrom": {"Al": [[1.28, 4.92, 7.34], [10.02, 8.42, 9.97], [2.75, 1.72, 1.52], [10.49, 0.08, 6.15]], "Hf": [[7.77, 7.96, 7.87], [3.45, 7.53, 6.56], [7.53, 5.05, 3.51], [7.8, 10.08, 1.55], [4.07, 9.46, 1.94], [9.04, 7.85, 4.72], [3.95, 0.12, 5.5], [2.84, 6.49, 2.91], [8.97, 5.04, 6.56], [1.92, 10.4, 8.39], [9.42, 0.34, 9.24], [3.74, 2.63, 8.23], [5.19, 4.29, 0.54], [5.37, 5.34, 8.06], [7.87, 6.09, 0.29], [1.43, 9.19, 4.23], [6.16, 2.73, 5.45], [3.77, 3.55, 3.47], [7.48, 10.55, 5.01]], "Mg": [[0.41, 4.88, 4.16], [1.14, 9.72, 1.06], [5.25, 10.48, 7.97], [0.39, 8.02, 7.2]], "O": [[4.25, 4.11, 9.53], [8.74, 7.26, 9.62], [10.5, 9.15, 5.56], [8.8, 3.73, 8.04], [5.11, 1.24, 9.23], [2.1, 2.06, 3.18], [4.64, 6.03, 6.32], [4.31, 2.06, 4.79], [4.21, 7.05, 8.63], [4.2, 2.64, 1.68], [10.66, 7.96, 3.38], [7.45, 1.64, 3.97], [10.29, 2.41, 9.69], [0.16, 0.5, 7.76], [6.13, 8.8, 8.86], [6.59, 5.3, 1.72], [1.43, 2.57, 0.77], [4.71, 7.51, 2.83], [6.19, 5.67, 10.0], [8.56, 3.65, 2.63], [2.44, 4.86, 4.14], [9.44, 7.08, 6.74], [4.67, 9.22, 6.31], [7.13, 7.13, 3.91], [8.7, 1.07, 1.76], [3.67, 9.54, 8.97], [5.99, 9.6, 3.02], [7.72, 4.04, 5.38], [8.48, 9.57, 3.52], [7.65, 1.06, 9.39], [9.1, 6.39, 1.94], [8.87, 0.62, 5.99], [2.92, 0.05, 1.06], [5.45, 3.41, 7.2], [7.62, 8.8, 6.0], [4.51, 8.35, 0.31], [9.11, 9.41, 8.29], [2.61, 3.83, 7.28], [0.29, 4.8, 8.81], [0.54, 0.25, 10.38], [3.37, 0.79, 7.25], [7.11, 8.03, 1.39], [9.02, 4.6, 10.55], [3.85, 5.08, 1.94], [0.91, 5.9, 2.36], [1.73, 6.61, 7.16], [1.07, 0.57, 5.09], [10.22, 2.09, 3.68], [0.09, 4.54, 6.08], [3.25, 10.15, 3.81], [2.17, 1.67, 9.22], [7.19, 6.04, 7.47], [9.28, 5.82, 4.48], [0.73, 8.79, 9.02], [5.96, 0.66, 6.08], [2.53, 7.54, 4.67], [9.09, 9.77, 0.03], [2.03, 9.38, 6.57], [6.2, 0.14, 0.65], [0.65, 10.61, 2.75], [5.66, 4.1, 3.98], [0.07, 7.97, 0.72], [6.42, 2.79, 0.2], [2.29, 8.42, 2.2]], "Si": [[8.71, 2.11, 2.97], [4.65, 8.35, 9.5], [6.32, 1.35, 10.31], [0.79, 1.2, 3.6], [10.57, 7.02, 2.01], [6.27, 7.94, 2.8], [9.78, 3.97, 9.29], [0.94, 1.84, 10.25]]}}, "density": {"method": "The volume that VASP's r²SCAN+rVV10 gave after the learned potential's quench.", "known_error": "It was 4% from the measured density (root mean square) in 45 oxide glasses and dense films.", "g_per_cm3": 6.42}, "thermal_conductivity": {"method": "Calculated by the harmonic theory of Allen and Feldman, in r²SCAN+rVV10 without spin, by our plane-wave PAW DFT code. That relaxed the cell's atoms again at its volume, to 0.003 eV/Å, and found its force constants by perturbation theory, at 500 eV and Γ. They were interpolated to 4×4×4 wavevectors, with the long-ranged forces of the Born charges. A mode's diffusivity sums its couplings to the others by the heat flux, and we gave that sum's delta function a Gaussian's standard deviation of 1.3 meV, which is four spacings of the lower half of the modes. The modes have Bose–Einstein statistics, and the structure is frozen at every temperature. Anharmonicity, the long free paths of sound waves, any electrons' heat and a film's interfaces are left out.", "known_error": "It usually reads low, and it failed its check on films. For about 55 bulk oxide glasses at room temperature, it gave a median 0.8 of the measured value, and 0.65 to 1.1 for eight in ten. About a quarter of those were measured as diffusivities, which we multiplied by our own heat capacities. For 19 oxide and nitride films the median was 0.8 too, but that range was 0.5 to 1.6, and it predicted the changes between one laboratory's films no better than assuming none. In–Zn and In–Ga–Zn oxides read 0.45 to 0.75, and no oxide of Hf or Zr could be checked. Other temperatures are nearly unchecked, and the cold values can be much lower still, as Si₃N₄'s was at 100 K.", "at_300_k_w_per_m_k": 0.697, "along_x_y_and_z_at_300_k_w_per_m_k": [0.676, 0.713, 0.703], "by_temperature_w_per_m_k": {"100 K": 0.346, "150 K": 0.476, "200 K": 0.573, "250 K": 0.645, "300 K": 0.697, "400 K": 0.765, "500 K": 0.805, "600 K": 0.83}}, "dielectric_response": {"method": "Perturbation theory in r²SCAN+rVV10 by our DFT code, on a shifted 2×2×2 mesh, with the ions' part from the harmonic modes at Γ. One soft mode can dominate that part in a cell.", "known_error": "These weren't themselves checked against measurements. In 356 oxide cells both constants were a median 2% above those of a method in VASP, whose static constant erred by about 25% against measured oxides. That one was 1.6 to 1.8 times too high for five of nine films with much La or Zr, and only 0.4 to 0.6 of the four highest measured constants, those of Nb₂O₅, SrTa₂O₆, LaLuO₃ and a bismuth borate.", "electronic_dielectric_constant": 3.42, "static_dielectric_constant": 11.9, "mean_born_charges_e": {"Al": 2.84, "Hf": 4.76, "Mg": 2.12, "O": -2.16, "Si": 3.48}}, "run_times": ["r²SCAN+rVV10 relaxation, perturbation theory with a field and Allen–Feldman sums in our DFT code (99 atoms): 768 s on 16 vCPUs (AMD EPYC)."]}